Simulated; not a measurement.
{"formula": "Zn2Te3O8", "space_group": "C2/c", "property": "the electronic and static permittivities, Born charges and optical vibrations at Γ", "method": {"name": "the dielectric response, starting from the crystal as relaxed in RPBE", "program": "our DFT code", "run_in": "RPBE", "as_run": ["Our DFT code calculated the response to a field and the vibrations at Γ by perturbation theory in RPBE, for the relaxed crystal."], "by_quantity": ["birefringence: RPBE, of the electrons alone, at long wavelengths; in size", "refractive index: RPBE, of the electrons alone, at long wavelengths"], "in_general": "Perturbation theory gives the electronic permittivity and, except in most magnets, the Born charges. Where it can't take the ground state's functional, another stands in. Harmonic vibrations give the ions' part. Against measurements, r²SCAN's electronic permittivity was typically 5% off (HSE06's 2%), at worst 31% high or 66% low, and the top frequency 3%. Across 120 crystals, r²SCAN's static permittivity was typically 4% off below 20, and 21% above. Our DFT code gives the electrons' response and force constants. A repeat uses VASP. Our own scripts take slopes where runs give only forces or Berry phases, impose symmetry and sum rules, find the modes, and apply Gonze and Lee's formulas."}, "notes": ["Our DFT code calculated the response to a field and the vibrations at Γ by perturbation theory in RPBE, for the relaxed crystal."], "structure": {"cell": {"a": 14.84, "b": 5.188, "c": 13.36, "beta": 100.73}, "sites": [["Zn", "8f", 0.2086, 0.2915, 0.3241], ["Te", "4e", 0, 1.0335, 0.25], ["Te", "8f", 0.1526, 0.2669, 0.0689], ["O", "8f", 0.0788, 0.2579, 0.3371], ["O", "8f", 0.0953, -0.0275, 0.6468], ["O", "8f", 0.2169, 0.4605, 0.184], ["O", "8f", 0.2534, 0.526, 0.4421]], "relaxed_in": "RPBE", "starting_structure": "a measured one from the Crystallography Open Database"}, "values": {"electronic_permittivity": 3.49, "static_permittivity": 12.1, "refractive_index": 1.869, "birefringence": 0.35, "lowest_optical_vibration_at_Γ_in_cm⁻¹": 25, "highest_vibration_at_Γ_without_the_longitudinal_shift_in_cm⁻¹": 735, "highest_vibration_at_Γ_with_the_longitudinal_shift_in_cm⁻¹": 746}, "notes_on_the_results": {"notes": ["Electronic permittivity ε∞, with the ions held: 3.01 along b, and from 3.12 to 4.35 in the plane of a and c, with a mean of 3.49. Well below the gap and above the vibrations, the mean gives a refractive index of 1.869, and the birefringence is 0.350. Light that passes straight through the layers has indices of 1.735 and 1.969, which differ by 0.235.", "Born charges in e, as means over directions, with their range over an element's sites: Zn +2.26, Te +3.12 to +3.73, O −2.14 to −1.56.", "Static permittivity, with the ions free and the cell held: 6.03 along b, and from 6.79 to 23.4 in the plane of a and c, with a mean of 12.1. For a field straight across the layers it is 10.0. Of the 8.59 that the ions add to the mean, 1.49 comes from the vibration at 76 cm⁻¹ (kinetic energy 41% Te, 31% Zn and 29% O), 1.40 from that at 140 cm⁻¹ (58% O, 27% Te and 15% Zn) and 1.28 from that at 112 cm⁻¹ (48% Te, 31% Zn and 21% O). The lowest vibration that adds 0.1 or more is at 54 cm⁻¹ (67% Te, 20% O and 13% Zn), and adds 0.12. The polar vibrations' mean frequency, weighted by what each adds and taken over inverse squares, is 120 cm⁻¹.", "Optical vibrations at Γ, without the longitudinal shift, run from 25 to 735 cm⁻¹, and number 75. The lowest one's kinetic energy is 65% Te, 20% O and 15% Zn, and the highest one's 93% O. With the field that a long polar wave brings, the highest frequency in any direction is 746 cm⁻¹."]}, "run_times": {"this_calculation": ["Our DFT code, RPBE DFPT Γ-point phonons, permittivity and Born charges with their ground state (26 atoms, 24 k-points, 24-point k-mesh for the density and further k-points of its own for the field's response): 77 s on 16 vCPUs (Intel Xeon)."]}}